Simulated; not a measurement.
{"formula": "ErCo(CN)6·4H2O", "space_group": "Cmcm", "property": "electric field gradients and quadrupole couplings", "method": {"name": "r²SCAN+rVV10", "program": "our DFT code", "known_error": "In our tests on 74 crystals, 83 quadrupole couplings of various elements lay typically 10% from the measured ones, and within 25% four times in five, though small ones can be far off."}, "notes": ["The gradients are for atoms at rest. Vzz is the tensor's principal value of largest size. A coupling is the size of eQVzz/h, for the isotope's tabulated quadrupole moment Q (Stone, IAEA, INDC(NDS)-0833, 2021). A site's number counts its element's sites in the structure's order.", "Our tests had no ²H, and no ¹⁴N in a molecule. Where water or a CH₃, NH₃ or NH₄ group turns, a measured coupling is an average, and can be far smaller.", "Any hyperfine field from the 4f moments of Er is left out.", "The remaining notes are on the crystal's structure and ground state.", "Er is calculated as trivalent, with its 4f electrons held in the core, so their moment and levels are left out. Its PAW file is pslibrary's, regenerated with an added f projector that was set by agreement with VASP.", "The gap in r²SCAN+rVV10 is usually too narrow, but the 4f levels that are left out, above all Pr's and Tb's, can really lie inside a wide gap, and make the real one narrower still.", "r²SCAN puts the magnetic metals Cr, Fe and Co too low in energy beside many of their compounds, so this crystal's energy above the hull may be too high."], "structure": {"cell": {"a": 7.222, "b": 12.385, "c": 13.321}, "sites": [["Er", "4c", 0, 0.3238, 0.25], ["Co", "4a", 0, 0, 0], ["C", "8f", 0, 0.1368, 0.0571], ["C", "16h", 0.1835, 0.0448, 0.589], ["O", "8f", 0, 0.3446, 0.6013], ["O", "8g", 0.247, 0.7127, 0.25], ["N", "8f", 0, 0.2222, 0.093], ["N", "16h", 0.2, 0.4253, 0.1421], ["H", "8f", 0, 0.3144, 0.5338], ["H", "8f", 0, 0.4223, 0.5939], ["H", "16h", 0.1727, 0.3047, 0.6908]], "relaxed_in": "r²SCAN+rVV10", "starting_structure": "a measured one from the Crystallography Open Database"}, "values": {"sites": {"Er": {"Vzz_1e21_V_per_m2": null}, "Co": {"Vzz_1e21_V_per_m2": 0.33, "asymmetry": 0.44, "Vzz_axis": "at 48° to its shortest bond (to C)", "isotope": "59Co", "quadrupole_coupling_size_MHz": 3.31, "highest_NQR_line_MHz": 0.695}, "C1": {"Vzz_1e21_V_per_m2": -5.79, "asymmetry": 0.13}, "C2": {"Vzz_1e21_V_per_m2": -5.51, "asymmetry": 0.07}, "O1": {"Vzz_1e21_V_per_m2": -14.6, "asymmetry": 0.77, "isotope": "17O", "quadrupole_coupling_size_MHz": 9.07, "highest_NQR_line_MHz": 2.49}, "O2": {"Vzz_1e21_V_per_m2": -13.9, "asymmetry": 0.7, "isotope": "17O", "quadrupole_coupling_size_MHz": 8.63, "highest_NQR_line_MHz": 2.4}, "N1": {"Vzz_1e21_V_per_m2": -5.93, "asymmetry": 0.0, "isotope": "14N", "quadrupole_coupling_size_MHz": 2.93, "highest_NQR_line_MHz": 2.2}, "N2": {"Vzz_1e21_V_per_m2": -5.94, "asymmetry": 0.04, "isotope": "14N", "quadrupole_coupling_size_MHz": 2.94, "highest_NQR_line_MHz": 2.23}, "H1": {"Vzz_1e21_V_per_m2": 3.84, "asymmetry": 0.12, "isotope": "2H", "quadrupole_coupling_size_MHz": 0.265, "highest_NQR_line_MHz": 0.207}, "H2": {"Vzz_1e21_V_per_m2": 4.14, "asymmetry": 0.12, "isotope": "2H", "quadrupole_coupling_size_MHz": 0.286, "highest_NQR_line_MHz": 0.223}, "H3": {"Vzz_1e21_V_per_m2": 3.45, "asymmetry": 0.14, "isotope": "2H", "quadrupole_coupling_size_MHz": 0.238, "highest_NQR_line_MHz": 0.187}}}, "ground_state": {"method": "r²SCAN+rVV10", "program": "our DFT code", "energy_above_hull_meV_per_atom": 203, "magnetic_order_without_4f_moments": "none"}, "notes_on_the_results": {"notes": ["In 10²¹ V/m², Vzz comes out as −9.56 (asymmetry 0.77) at Er. That isn't given as a value, since the 4f electrons are frozen as a round shell, which leaves out their own gradient.", "By Löwdin's projections, Co's d orbitals hold 7.61 electrons, and dxy + dx²−y² − (dxz + dyz)/2 − dz² is +0.01, with z along the axis of Vzz. These counts move charge from anions to cations, so they compare only between sites with like neighbours, and to about 0.03 electron. A positive imbalance makes Vzz more positive, but uneven p orbitals, which aren't counted, often outweigh it."]}, "run_times": {"this_property": ["Our DFT code, r²SCAN+rVV10 single point with electric field gradients (52 atoms, 60 k-points): 28 s on 16 vCPUs (AMD EPYC).", "Our DFT code, r²SCAN+rVV10 single point (52 atoms, 60 k-points): 36 s on 16 vCPUs (AMD EPYC).", "Together these used 17 vCPU-minutes."]}}